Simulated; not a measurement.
{"formula": "CaRu2GeC", "space_group": "Cmcm", "property": "orbital make-up of the electronic states", "method": {"name": "r²SCAN, with Löwdin's projections of the states", "program": "our DFT code", "known_error": "In our tests on 61 crystals, our DFT code and VASP agreed within 0.05 eV on a centre and 1 point on a share nine times in ten, but another choice of orbitals often changes a share by 10 to 60% of itself, and typically moves a centre by 0.1 eV, or by 0.3 for an early metal's d and 0.7 for a metal's p."}, "notes": ["Our DFT code projects the states on free atoms' orbitals, made orthogonal by Löwdin's method, and our own script averages over energy, so counts and shares are approximate.", "A shell's centre is the mean energy of the middle 80% of its filled states, over all its element's atoms, and its marks are the means around their 10% and 90% points. Its count includes its share of the bonds, so a formally empty shell has one too.", "Energies are from the Fermi level, and states are counted down to −12 eV, or −17 for Ge 4s, Ge 4p and C 2p. A shell may have gaps between its marks, so its centre is a mean and needn't be a level. Weight in a distant band can pull a mark far out, and the centre too.", "Densities of states are of both spins, and are converged to about 5%, except beside narrow peaks and in dips. Those at the Fermi level are averaged over about 0.1 eV, so beside a steep edge they take in its tail.", "The rest of the states lies in shells that aren't named, such as most elements' outer s, or in no orbital, as between the atoms. Most metals' empty p shells aren't projected on, so their neighbours' counts and shares take in part of that weight.", "The empty d shell of Ca is projected on for the shares, and not for the counts.", "The d shell of Ca is wide enough to take in part of the neighbours' states, so its weight at the Fermi level can be too high."], "structure": {"cell": {"a": 3.931, "b": 10.971, "c": 7.295}, "sites": [["Ca", "4c", 0, 0.4556, 0.25], ["Ru", "8f", 0, 0.1629, 0.0556], ["Ge", "4c", 0, 0.731, 0.25], ["C", "4a", 0, 0, 0]], "relaxed_in": "r²SCAN", "starting_structure": "a calculated one, made by putting other elements into a structure from the Materials Project or the Crystallography Open Database and relaxing it with the learned potential PET-OMat"}, "values": {"filled_shells": {"Ru 4d": {"electrons_per_atom": 7.4, "centre_eV": -2.79, "lower_mark_eV": -5.6, "upper_mark_eV": -0.6}, "Ge 4s": {"electrons_per_atom": 1.4, "centre_eV": -9.39, "lower_mark_eV": -9.8, "upper_mark_eV": -6.0}, "Ge 4p": {"electrons_per_atom": 3.0, "centre_eV": -3.45, "lower_mark_eV": -5.2, "upper_mark_eV": -0.9}, "C 2p": {"electrons_per_atom": 3.1, "centre_eV": -4.15, "lower_mark_eV": -5.3, "upper_mark_eV": -1.7}}, "states_at_the_fermi_level_per_eV_per_atom": 0.71, "mean_states_per_eV_per_atom_in_ranges_from_the_fermi_level": {"−1.5 to 0 eV": 0.72, "−0.3 to 0 eV": 0.86, "0 to 0.3 eV": 0.53, "0 to 1.5 eV": 0.37}, "shares_at_the_fermi_level_percent": {"Ru 4d": 64, "Ge 4p": 12, "Ca 3d": 9, "C 2p": 6, "Ge 4s": 1, "the rest": 8}, "states_at_the_fermi_level_per_eV_per_atom_of_its_element": {"Ca 3d": 0.31, "Ru 4d": 1.15, "Ge 4s": 0.052, "Ge 4p": 0.43, "C 2p": 0.2}}, "ground_state": {"method": "r²SCAN", "program": "our DFT code", "energy_above_hull_meV_per_atom": 49, "magnetic_order": "none"}, "notes_on_the_results": {"notes": ["Within 1.5 eV of the Fermi level the density of states, per eV and atom and averaged over about 0.1 eV, is highest (0.92) at −0.15 eV. It stays above half of that from −0.42 to +0.23 eV. Within 1.5 eV of the Fermi level it is lowest (0.25) at +1.40 eV."]}, "run_times": {"this_property": ["Our DFT code, r²SCAN single point with density of states, 2 runs (10 atoms, 500 k-points, 2,916-point k-mesh for the density of states): 31 s each on 16 vCPUs (AMD EPYC).", "Of these, the runs added for the analysis of the shells (methods run: r²SCAN) used 8.3 vCPU-minutes.", "Of these, the runs added for the analysis of the Fermi level (methods run: r²SCAN) used 8.3 vCPU-minutes.", "A calculation may also rest on runs that weren't added for it."]}}